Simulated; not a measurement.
{"formula": "ZnMn3F8", "space_group": "C222", "property": "magnetocrystalline anisotropy and orbital moments", "method": {"name": "r²SCAN with spin–orbit coupling, in the projected form, by second variation, without the spins' canting", "program": "dft", "known_error": "On insulators with first-row d³ or high-spin d⁵ ions in our tests, it missed the measured anisotropy by up to 0.35 meV per magnetic atom. On eight of those in the DFT code, second variation missed by up to 0.13 meV, which was half of that crystal's measured value, and gave the wrong sign for one with a tiny anisotropy. r²SCAN has no unique form for spins that can tilt. On 60 random magnets with small cells, in the DFT code but with older PAW data and coarser k-meshes, the spin–orbit part in its multicollinear form, which we trust less, differed from the projected form's by a median of 21%, and had the other sign for 6."}, "notes": ["These values belong to the calculated collinear order, which may well not be the real one, and another order would have others.", "The anisotropy field is 2K/M, the magnetic hardness is √(K/μ₀M²), and the bound on the energy product is for a coercivity as large as that field.", "The anisotropy is for 0 K, and includes the dipolar energy. We haven't tested the orbital moments against measurements.", "The remaining notes are on the crystal's structure and ground state.", "In our tests on five chlorides and bromides, the gap in r²SCAN with a U was up to 1.5 eV too narrow. We have tested no fluoride, whose gap may be several eV too narrow.", "r²SCAN+U can choose the wrong magnetic order, or give one to a crystal that really has none."], "caution": "The crystal's structure or ground state is in some doubt; see the notes after the results.", "values": {"anisotropy_constant_MJ_per_m3": 0.17, "anisotropy_energy_meV_per_magnetic_atom": 0.061, "easy_axis": "[1 0.81 0]", "hard_axis": "[1 −0.39 0]", "direction_is_clear_of_the_known_error": false, "anisotropy_field_T": 1.3, "magnetic_hardness_parameter": 1.38, "bound_on_the_energy_product_kJ_per_m3": 22, "spin_magnetisation_T": 0.33, "orbital_moments_μB": {"spins along [1 0.81 0]": {"Mn1": 0.002}, "spins along c": {"Mn1": 0.002}}}, "structure": {"cell": {"a": 5.61, "b": 9.978, "c": 6.242}, "sites": [["Zn", "2a", 0, 0, 0], ["Mn", "2d", 0, 0, 0.5], ["Mn", "4k", 0.25, 0.25, 0.2466], ["F", "4g", 0, 0.2066, 0], ["F", "4h", 0, 0.2136, 0.5], ["F", "8l", 0.2346, 0.0348, 0.2411]], "relaxed_in": "r²SCAN+U (U = 1.7 eV on Mn)", "starting_structure": "a calculated one from the Alexandria database"}, "ground_state": {"method": "r²SCAN+U", "program": "dft", "energy_above_hull_meV_per_atom": 82, "magnetic_order": "ferrimagnetic", "kind_of_order_is_decided_in_this_method": false}, "notes_on_the_results": {"notes": ["In the calculated order, spins are opposed in half of the Mn1–Mn2 pairs at 3.27 Å and in all of the Mn2–Mn2 pairs at 4.16 Å. An element's sites are numbered as they come in the structure. The real crystal's pattern can be another.", "Spin–orbit coupling is added to the collinear state by second variation. In r²SCAN the spin moments within atomic spheres are Mn1 4.24; Mn2 ±4.26; F2 0.03; F3 0.06 and 0.01 μB. This calculation leaves out the U, so its moments and gap differ from the ground state's. Without spin–orbit coupling, and on a rough k-mesh, the gap is about 2.8 eV.", "The easiest direction comes out as [1 0.81 0]. Spins along c cost 0.061 meV per magnetic atom more, and along [1 −0.39 0], the hardest, 0.074. The barrier between the first two is K = 0.169 MJ/m³. In our tests on insulators semilocal functionals have missed by as much as this K, so which direction is easiest is in some doubt. The order has less symmetry than the crystal, and these directions are for one of its domains.", "In meV per magnetic atom, the energy along c less that along [1 0.81 0] is made of −0.003 from spin–orbit coupling in second variation and +0.064 from the dipolar fields between the atoms (without a sample's shape). Half the change in each element's spin–orbit energy is Zn +0.000, Mn −0.005, F +0.002. That splits what two elements cause together equally between them, and would add up to the first part if second order were exact.", "Orbital moments are means over a site's atoms, projected on orthogonalised (Löwdin) atomic orbitals, in second variation, and positive where parallel to the atom's spin.", "The dipolar part is summed over the spin density of the run without spin–orbit coupling. It leaves out each atom's field on itself, taking an atom to be all the points that lie nearest to it. With touching spheres as the atoms, it would be +0.068 meV per magnetic atom, in place of +0.064.", "In its projected form, r²SCAN sees the spin density only along the direction that is being tested, so a tilt of the spins away from that direction has no exchange field. Symmetry lets the spins cant when they lie along some of these directions. The projected form leaves out the energy of that canting, which can exceed the whole anisotropy, and reverse its sign. Second variation in the multicollinear form, which includes canting but can also give an ion a false anisotropy, above all one of spin ½, would make the whole energy along c less that along [1 0.81 0] +0.060 meV per magnetic atom, in place of +0.061.", "The finest k-mesh has 512 points, with a smearing of 0.05 eV. The directions are compared by their free energies at that smearing. The PAW data and the cutoff, of 627 eV, are the defaults of the DFT code.", "The remaining notes are on the crystal's structure and ground state.", "The magnetic order is undecided, since the lowest states are too close to rank with confidence.", "The gap depends on the order: in r²SCAN+U and on the same k-points, another state, with opposed spins and no net moment, has a gap that is 0.13 eV wider."]}, "run_times": {"this_property": ["r²SCAN single point (12 atoms, 64 k-points, spin-polarised): 44 s on 4 vCPUs (Intel Xeon).", "NumPy and SciPy, dipolar sum over the spin density: 16 s on 4 vCPUs (Intel Xeon).", "r²SCAN single point with force-theorem magnetic anisotropy, continued from the converged state, 3 runs (12 atoms, 64 k-points, spin-polarised): from 2.4 min to 8.8 min (512-point k-mesh for the non-self-consistent bands) on 4 vCPUs (Intel Xeon), summing to 19 min.", "Together these used 78 vCPU-minutes."]}}